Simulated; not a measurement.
{"formula": "SrCuScSe3", "space_group": "Pnma", "property": "electric field gradients and quadrupole couplings", "method": {"name": "r²SCAN", "program": "dft", "known_error": "In our tests on 74 crystals, 83 quadrupole couplings of various elements lay typically 10% from the measured ones, and within 25% four times in five, though small ones can be far off."}, "notes": ["The gradients are for atoms at rest. Vzz is the tensor's principal value of largest size. A coupling is the size of eQVzz/h, for the isotope's tabulated quadrupole moment Q (Stone, IAEA, INDC(NDS)-0833, 2021). A site's number counts its element's sites in the structure's order.", "The remaining notes are on the crystal's structure and ground state.", "r²SCAN puts Cu's and Ag's filled d levels too high, so such a compound's gap is typically 0.6 to 1.1 eV too narrow, and can close."], "caution": "Some of these results are doubtful; see the notes after them.", "values": {"sites": {"Sr": {"Vzz_1e21_V_per_m2": 3.48, "asymmetry": 0.04, "isotope": "87Sr", "quadrupole_coupling_size_MHz": 25.7, "highest_NQR_line_MHz": 4.28}, "Cu": {"Vzz_1e21_V_per_m2": 1.07, "asymmetry": 0.0, "Vzz_axis": "towards a neighbouring Se", "isotope": "63Cu", "quadrupole_coupling_size_MHz": 5.7, "highest_NQR_line_MHz": 2.85}, "Sc": {"Vzz_1e21_V_per_m2": -1.34, "asymmetry": 0.33, "isotope": "45Sc", "quadrupole_coupling_size_MHz": 7.11, "highest_NQR_line_MHz": 1.51}, "Se1": {"Vzz_1e21_V_per_m2": -3.32, "asymmetry": 0.23}, "Se2": {"Vzz_1e21_V_per_m2": 7.89, "asymmetry": 0.37}, "Se3": {"Vzz_1e21_V_per_m2": -8.51, "asymmetry": 0.97}}}, "structure": {"cell": {"a": 13.565, "b": 3.975, "c": 10.371}, "sites": [["Sr", "4c", 0.2269, 0.25, 0.0406], ["Cu", "4c", 0.4929, 0.25, 0.5863], ["Sc", "4c", 0.015, 0.25, 0.3314], ["Se", "4c", 0.1012, 0.25, 0.5673], ["Se", "4c", 0.3619, 0.25, 0.7504], ["Se", "4c", 0.3997, 0.25, 0.3777]], "relaxed_in": "r²SCAN", "starting_structure": "a calculated one from the Open Quantum Materials Database"}, "ground_state": {"method": "r²SCAN", "program": "dft", "energy_above_hull_meV_per_atom": 6, "magnetic_order": "none"}, "notes_on_the_results": {"notes": ["Among the atoms of Cu, Vzz lies along 2 different directions.", "By Löwdin's projections, Cu's d orbitals hold 9.80 electrons, and dxy + dx²−y² − (dxz + dyz)/2 − dz² is +0.02, with z along the axis of Vzz. These counts move charge from anions to cations, so they compare only between sites with like neighbours, and to about 0.03 electron. A positive imbalance makes Vzz more positive, but uneven p orbitals, which aren't counted, often outweigh it.", "Where the asymmetry is near 1, Vzz's sign and axis say little.", "The remaining notes are on the crystal's structure and ground state.", "The crystal lies 6 meV per atom above another structure of this formula, one from OQMD in space group Cmcm."]}, "run_times": {"this_property": ["r²SCAN single point with electric field gradients (24 atoms, 72 k-points): 9 s on 16 vCPUs (AMD EPYC).", "r²SCAN single point (24 atoms, 72 k-points): 36 s on 16 vCPUs (Intel Xeon).", "Together these used 12 vCPU-minutes."]}}